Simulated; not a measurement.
{"formula": "NdEr3S6", "space_group": "P2_1/m", "property": "point defect", "of": {"defect": "S vacancy", "site": ["S", "2e", 0.4777, 0.25, 0.1117]}, "method": {"name": "HSE06 supercell at one k-point, with the atoms held where r²SCAN left them after a search in PBEsol, and corrected for its size", "program": "VASP 6.6.1, with our DFT code for the band gap and the permittivities, and pydefect 0.10.1 for the correction", "known_error": "Seven anion vacancies' levels were 0.5 eV from measured ones on average."}, "notes": ["A shallow level's depth isn't the hybrid's own, since the model takes its mass and permittivity from the study in r²SCAN.", "The remaining notes are on the crystal's structure and ground state.", "Nd and Er are calculated as trivalent, with their 4f electrons held in the core, so those moments and levels are left out. Their PAW files are pslibrary's, regenerated with an added f projector that was set by agreement with VASP.", "The gap in r²SCAN is typically 20 to 30% too narrow, by our tests."], "caution": "Some of these results are doubtful; see the notes after them.", "values": {"host_band_gap_eV": 1.8, "stable_charges": [2, 1, 0], "further_charges_may_be_stable": true, "transition_levels": [{"charges": "+2/+1", "above_valence_band_eV": 1.64, "below_conduction_band_eV": 0.16, "kind": "shallow donor"}, {"charges": "+1/0", "above_valence_band_eV": 1.76, "below_conduction_band_eV": 0.04, "kind": "shallow donor"}]}, "structure": {"cell": {"a": 10.992, "b": 3.952, "c": 11.262, "beta": 108.85}, "sites": [["Nd", "2e", 0.0492, 0.25, 0.1952], ["Er", "2e", 0.1614, 0.25, 0.5868], ["Er", "2e", 0.4412, 0.25, 0.3328], ["Er", "2e", 0.6801, 0.25, 0.0019], ["S", "2e", 0.1186, 0.25, 0.9635], ["S", "2e", 0.3944, 0.25, 0.5584], ["S", "2e", 0.4777, 0.25, 0.1117], ["S", "2e", 0.7343, 0.25, 0.7719], ["S", "2e", 0.8027, 0.25, 0.2513], ["S", "2e", 0.9182, 0.25, 0.5932]], "relaxed_in": "r²SCAN", "starting_structure": "a calculated one from the Materials Project"}, "ground_state": {"method": "r²SCAN", "program": "our DFT code", "energy_above_hull_meV_per_atom": 0, "magnetic_order_without_4f_moments": "none"}, "notes_on_the_results": {"notes": ["Charges from +2 to 0 were calculated, in a supercell of 60 atoms whose images lie 11.0 Å apart. There, at one mean-value k-point, away from Γ, VASP relaxed seven defect structures with PBEsol, and then, with r²SCAN, the best at each charge that the defect held. A relaxation stops, often at its first step in the second functional, once it is predicted to gain under 4 meV more in the first or 8 meV in the second, and that gain is counted. One that runs out of steps may have up to 50 meV left. The size correction (after Kumagai and Oba) uses a static permittivity of 14.3 to 16.9 by axis. Of three sites it is on the one that is lowest at a charge of +2, by 0.35 and 0.97 eV in PBEsol. Its other charges were started only there, and on another site its levels may differ. Of the six sites that S has, only three were calculated.", "VASP then ran HSE06 on two of the defect's structures and on the perfect cell, with the atoms held. Those are the states that were stable in r²SCAN or might become so, and the hybrid hasn't tested any other charge. The valence-band top is the perfect cell's highest level, moved by r²SCAN's step from its k-point to the true top, and the gap of 1.8 eV is HSE06's by our DFT code. The 4f electrons of Nd and Er are held in the core, so any band edge, level or trapping that they would bring is left out.", "As the Fermi level rises through the gap, the defect's charge goes from +2 to +1, then 0. (+2/+1) is shallow: no deeper state of its electron was found, and a hydrogen-like model with a calculated band mass of 0.69 free-electron masses binds it by roughly 0.16 eV. (+1/0) is shallow: no deeper state of its electron was found, and a hydrogen-like model with a calculated band mass of 0.69 free-electron masses binds it by roughly 0.039 eV. No negative state was found to be stable in the gap.", "Counting from the valence-band top, the study from r²SCAN's energies, in the same gap, has (+2/+1) shallow, about 0.16 eV from the conduction-band bottom by a hydrogen-like model; (+1/0) shallow, about 0.039 eV from the conduction-band bottom by a hydrogen-like model.", "At a charge of +2, its 4 nearest Er (at first 2.65 to 2.87 Å away) move about 0.3 Å outwards.", "In HSE06 some of the charge is in a band at a charge of +1, so that state is left out.", "No run was made at a negative charge, since the search stops where PBEsol shows no level of the defect's own for more electrons, so such a state isn't ruled out.", "These further numbers aren't settled. A state at a charge of +1 isn't counted, since some of the charge is in a band. If it is counted, then by HSE06's own states, at +2 and +1, (+2/+1) lies 0.15 eV below the conduction-band bottom. The energy of so spread an electron depends on the cell. At its one k-point, the perfect crystal's lowest empty level lies 0.27 eV above the conduction-band bottom, and the electron gains up to 0.09 eV by exchange with itself."]}, "run_times": {"this_property": ["Our DFT code, r²SCAN single point (20 atoms, 24 k-points): 19 s on 4 vCPUs (Intel Xeon).", "Our DFT code, HSE06 single point (20 atoms, 48 k-points): 1.9 min on 32 vCPUs (AMD EPYC).", "Our DFT code, r²SCAN single point with band energies (20 atoms, 48 k-points, bands at 4 k-points): 24 s on 4 vCPUs (Intel Xeon).", "Our DFT code, r²SCAN DFPT Γ-point phonons, permittivity and Born charges with their ground state (20 atoms, 48 k-points, 336-point k-mesh for the field's response in a reduced basis): 34 min on 16 vCPUs (Intel Xeon).", "pydefect, finite-size charge corrections, 8 runs: 2 to 3 s each on 4 vCPUs (AMD EPYC), summing to 19 s.", "Its runs, timed or not, include those on the perfect crystal, and the semilocal search for the defect's structures."]}}